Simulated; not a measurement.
{"formula": "BaSO4", "space_group": "Pnma", "property": "point defect", "of": {"defect": "Cl on O's site", "site": ["O", "4c", 0.1851, 0.25, 0.5502]}, "method": {"name": "r²SCAN supercell at one k-point, searched from several starting structures in PBEsol, relaxed in VASP, given its energies by single points in our DFT code, corrected for its size, and set against HSE06's band edges", "program": "VASP 6.6.1 for the supercells' structures, with our DFT code for their energies, our DFT code for the band edges and the permittivity, and pydefect 0.10.1 for the correction", "known_error": "Twenty donors' levels were 0.15 eV from measured ones on average, but the seven deeper than 0.1 eV were 0.4 off and the worst 1.4, and localised holes were up to 0.8 eV too deep; formation energies were 0.5 eV off for Schottky and Frenkel pairs, nearly all in halides, and a like calculation of neutral oxygen vacancies was 0.8 eV off. All those tests but the oxygen vacancies' had VASP's energies for the supercells, and not our DFT code's. The cells weren't relaxed again in our DFT code, which would usually change the energies only slightly."}, "notes": ["The remaining notes are on the crystal's structure and ground state.", "The gap in r²SCAN is typically 20 to 30% too narrow, by our tests."], "caution": "Some of these results are doubtful; see the notes after them.", "values": {"host_band_gap_eV": 8.12, "stable_charges": [1, 0, -1], "transition_levels": [{"charges": "+1/0", "above_valence_band_eV": null, "below_conduction_band_eV": null}, {"charges": "0/-1", "above_valence_band_eV": 3.77, "below_conduction_band_eV": 4.34, "kind": "hole localised at the defect"}], "formation_energy_with_fermi_level_at_valence_band_top_eV": {"+1": -1.07, "0": 2.02, "-1": 5.8}, "formation_energy_with_fermi_level_in_mid_gap_eV": 1.74, "growth_for_these_energies": {"favours_the_defect": "most", "chemical_potentials_from_elements_at_0_K_eV": {"Cl": -1.2, "O": -2.06}, "in_equilibrium_with": ["Cl₂ gas at 1000 K and 1 bar", "elemental S", "solid BaCl₂ from the Materials Project"]}, "unpaired_electrons": {"+1": 0, "0": 1, "-1": 0}}, "structure": {"cell": {"a": 8.905, "b": 5.454, "c": 7.177}, "sites": [["Ba", "4c", 0.1845, 0.25, 0.1578], ["S", "4c", 0.0635, 0.25, 0.6906], ["O", "4c", 0.1851, 0.25, 0.5502], ["O", "4c", 0.4135, 0.25, 0.8941], ["O", "8d", 0.0807, 0.0291, 0.8115]], "relaxed_in": "r²SCAN", "starting_structure": "a measured one from the Crystallography Open Database"}, "ground_state": {"method": "r²SCAN", "program": "our DFT code", "energy_above_hull_meV_per_atom": 0, "magnetic_order": "none"}, "notes_on_the_results": {"notes": ["Charges from +1 to −1 were calculated, in a supercell of 96 atoms whose images lie 11.4 Å apart. There, at one mean-value k-point, away from Γ, VASP relaxed 13 defect structures with PBEsol, and then, with r²SCAN, the best at each charge that the defect held. A relaxation stops, often at its first step in the second functional, once it is predicted to gain under 4 meV more in the first or 8 meV in the second, and that gain is counted. One that runs out of steps may have up to 50 meV left. The size correction (after Kumagai and Oba) uses a static permittivity of 8.5 to 16.0 by axis. Of three sites it is on the one that is lowest at a charge of +1, by 0.12 and 0.23 eV in PBEsol. Its other charges were started only there, and on another site its levels may differ.", "Aligned by the mean electrostatic potential, HSE06's valence-band top lies 0.84 eV below r²SCAN's, and its conduction-band bottom 0.32 eV above r²SCAN's, whose gap is 6.96 eV with the supercell's settings. Unless it is said below, a deep level stays put while those edges move, so its depth changes by that edge's shift.", "The formation energies and levels are from single points in our DFT code with r²SCAN, at the same k-point, on the structures that VASP relaxed: the perfect cell's and the defect's at charges of +1, 0 and −1, and also as the trapped hole distorts it. The elements' energies are our DFT code's too, as the chemical potentials are. The structures, the spins, the orbitals that decide which states count and the relaxation that follows a capture are VASP's. So are r²SCAN's own gap and band edges above, and the energy by which the perfect crystal traps a carrier, which therefore compares only roughly with the energies here.", "The level (+1/0) isn't settled, since if the localised hole comes out too deep, it comes out too near the valence band. The crossing (+1/−1) doesn't depend on that, and lies 3.43 eV above the valence-band top. At the level (0/−1) the hole is localised on and around one S (one with 3 O neighbours). Its energy is taken from the orbital that it empties, in the distorted cell with that orbital filled, since r²SCAN would spread it out, and moves with the valence-band top from r²SCAN to HSE06. In our tests holes that spread this far over their neighbours came out 0.2 to 0.3 eV too deep in a cell of the usual size.", "At a charge of +1, it has 1 S at 2.05 Å, where O had 1 S at 1.48 Å, and lies 0.4 Å off the site. At a charge of −1, it has 7 O at 2.75 to 3.14 Å, 2 S at 2.85 to 3.15 Å and 4 Ba at 2.93 to 3.35 Å, where O had 1 S at 1.48 Å, 3 O at 2.41 to 3.20 Å and 3 Ba at 2.82 to 3.06 Å, and lies 1.2 Å off the site, and one O atom has moved 0.8 Å away from the defect's site. At a charge of 0 the defect has the localised hole. 36% of its orbital is on one S, with 20% on one Cl and 39% in all on three O nearby. The S's 3 bonds to O, of 1.54 Å, shorten by 0.05 Å. The S moves 0.20 Å relative to those neighbours. Of the atoms that hold it, one Cl and one O close from 4.34 to 3.80 Å.", "The following capture's numbers are only for information, and aren't settled, since the carrier is loosely trapped, and in GaN such a one's emission came out 0.8 eV too low. At a charge of 0 the defect can capture an electron from the conduction-band bottom, which frees 4.34 eV. The atoms then move, by 5.6 amu^½ Å in mass-weighted distance, and give 1.98 eV to phonons, so the emission peaks at 2.36 eV. Of that relaxation, 0.49 eV is the correction for the cell's size, mostly for the ions' polarisation beyond it. The motion and its forces are only those within the cell. By the forces that set off that motion, the phonons' mean energy is 70 meV, and so the Huang–Rhys factor is 28. That makes the band 0.87 eV wide at half its height in the cold, and 0.94 eV at 300 K. The two states' parabolas cross 0.71 eV up, which is the classical barrier to capture without light. Any error in HSE06's gap passes into these energies.", "By this method a hole also traps itself in the perfect crystal, by 1.06 eV, so no more than the rest of its depth binds it to the defect.", "These numbers aren't settled, and are only for information. Counted from the valence-band top, the runs put the level (+1/0) at 3.09 eV.", "Cl₂ and O₂ are taken as no richer than at 1000 K and 1 bar, and all else is at 0 K. With the Fermi level less than 1.07 eV above the valence-band top, or less than 2.32 eV below the conduction-band bottom, its energy is below zero, so it would form until it had pushed the Fermi level back. The supercell's shape and volume were held, and the strain around this Cl reaches its images, so the formation energies may be too high or too low.", "The charge 0 may not be stable, since its hole moves with a band edge that may lie far beyond HSE06's. Only the nearest neighbours are listed, so longer bonds may be left out. HSE06 often makes so wide a gap too narrow, by a few tenths of an eV or, in the widest, by over 2 eV, so levels may lie further from one edge or both than is given, and one just inside the true gap may be missed. The edges' error also passes into the formation energies of charged states, and of those with a shallow or localised carrier.", "The remaining notes are on the crystal's structure and ground state.", "Learned potentials relaxed some other structures of this formula and put them higher, and DFT didn't calculate them, so one may still be lower."]}, "run_times": {"this_property": ["Our DFT code, r²SCAN single point, 6 runs: from 12 s (24 atoms, 36 k-points) to 80 s (96 atoms, 1 k-point, spin-polarised) on 4 vCPUs, summing to 4.3 min.", "Our DFT code, HSE06 single point with band energies (24 atoms, 16 k-points, bands at 2 k-points): 74 s on 16 vCPUs (AMD EPYC).", "Our DFT code, r²SCAN single point with band energies, 2 runs (24 atoms, 64 k-points): 21 s (bands at 4 k-points) and 34 s (bands at 14 k-points) on 4 vCPUs.", "Our DFT code, r²SCAN DFPT Γ-point phonons, permittivity and Born charges with their ground state (24 atoms, 36 k-points, further k-points of its own for the field's response): 50 s on 16 vCPUs (AMD EPYC).", "pydefect, finite-size charge corrections, 17 runs: 2 to 5 s each on 4 vCPUs, summing to 41 s.", "Its runs, timed or not, include those on the perfect crystal, and any on an element, but not those behind its hull of competing phases."]}}